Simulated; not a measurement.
{"formula": "Sn4(PO4)3", "space_group": "R3c", "property": "relaxed structure and formation energy", "method": {"name": "r²SCAN", "program": "dft", "known_error": "On oxides and halides in our tests, it missed measured formation enthalpies by 0.07 eV per atom and volumes by 1% on average. Its competing phases and elements may have used any of our builds. Put on one zero, their energies agreed within 0.13 meV per atom in nine of ten, but about one magnetic run in fifty ended in another state."}, "notes": ["The values with spin–orbit coupling rest on a further run, with no atom moved and the spins started along c. All the others leave it out.", "The hull is built from a list of measured and predicted phases of these elements, in the same method. Most of those were relaxed by a learned potential and then loosely by DFT, which in a few left the potential's cell as it was.", "The states at the Fermi level are averaged over about 0.1 eV.", "A label such as Sn1 counts that element's sites, in the structure's order.", "The formation energy is relative to grey Sn, black P (measured enthalpies usually start from red P or else from white P, which lies higher) and O₂ molecules.", "The relaxed crystal is itself among the listed phases, one from the Materials Project.", "Without a U, r²SCAN can turn an insulating oxide or halide with moments into a metal.", "r²SCAN can give a metal moments that are too large, or that the real one lacks, and can choose the wrong order."], "caution": "Some of these results are doubtful; see the notes after them.", "values": {"formation_energy_eV_per_atom": -1.928, "energy_above_hull_meV_per_atom": 109, "cohesive_energy_eV_per_atom": 4.94, "band_gap_eV": 0.0, "states_at_fermi_level_per_eV_per_atom": 0.37, "unenhanced_sommerfeld_coefficient_mJ_per_K2_per_mol_of_atoms": 0.88, "density_g_per_cm3": 3.87, "volume_Å3_per_atom": 17.16, "magnetic_order": "ferromagnetic", "kind_of_order_is_decided_in_this_method": false, "net_moment_μB_per_formula_unit": 1.0, "formation_energy_with_spin_orbit_eV_per_atom": -1.923, "band_gap_with_spin_orbit_eV": 0.0, "states_at_fermi_level_with_spin_orbit_per_eV_per_atom": 0.37, "dimensions_of_bonding": 3, "is_polar": true, "nearest_neighbours_Å": {"P–O": 1.53, "Sn–O": 2.05}, "neighbours": {"Sn1": "3 O at 2.12 Å [SnO₃ trigonal pyramid]", "Sn2": "3 O (1 at 2.05, 1 at 2.06 and 1 at 2.07 Å) [SnO₃ trigonal pyramid]", "P": "4 O (1 at 1.53 and 3 at 1.54 Å)", "O1, O2, O3 and O4": "1 P at 1.53 to 1.54 Å and 1 Sn at 2.05 to 2.12 Å (P–O–Sn 119 to 133°)"}, "shortest_distances_of_other_pairs_Å": {"Sn–Sn": 3.89}, "lowest_mixture_of_other_formulas": [{"formula": "Sn3(PO4)2", "space_group": "P2_1/c", "share_of_atoms": 0.684, "formation_energy_eV_per_atom": -1.993, "structure_is_from": "the Materials Project"}, {"formula": "SnPO4", "space_group": "P2_1/c", "share_of_atoms": 0.316, "formation_energy_eV_per_atom": -2.134, "structure_is_by_analogy": true}], "energy_above_that_mixture_meV_per_atom": 109}, "structure": {"cell": {"a": 9.563, "c": 24.695}, "sites": [["Sn", "6a", 0, 0, 0], ["Sn", "18b", 0.0682, 0.4855, 0.025], ["P", "18b", 0.1324, 0.3419, 0.2321], ["O", "18b", 0.0258, 0.1891, 0.5511], ["O", "18b", 0.0309, 0.4481, 0.3535], ["O", "18b", 0.1229, 0.4092, 0.9041], ["O", "18b", 0.1323, 0.3446, 0.7868]], "relaxed_in": "r²SCAN", "before_relaxation": {"source": "a calculated one from the Materials Project", "space_group": "R3c", "cell": {"a": 9.823, "c": 25.455}, "sites": [["Sn", "6a", 0, 0, 0], ["Sn", "18b", 0.0612, 0.4721, 0.0235], ["P", "18b", 0.1242, 0.3431, 0.2315], ["O", "18b", 0.0273, 0.1903, 0.5488], ["O", "18b", 0.0395, 0.4628, 0.3551], ["O", "18b", 0.1142, 0.3942, 0.9037], ["O", "18b", 0.1473, 0.3483, 0.7856]]}}, "notes_on_the_results": {"notes": ["DFT reaches this structure both by itself and after a learned potential has taken the relaxation's first steps. No distortion of lower symmetry was looked for, except any that an order of spins or orbitals brings, so the crystal may be unstable against one.", "Through its 3 O, each Sn shares corners with 3 P. Through its 4 O, P shares corners with 4 Sn.", "Another structure of this formula, one from the Materials Project in space group P6_3, lies 22 meV per atom below the crystal. That structure has a formation energy of −1.950 eV per atom and 15.1 Å³ per atom, and is listed with 38 atoms in its primitive cell. On its own mesh of k-points, that structure's gap is 0.6 eV in r²SCAN (a full calculation may find another magnetic order, and a gap that differs by about 1 eV).", "The magnetic order is undecided, since a rougher run with opposed spins, which are slight within the atomic spheres, ended near or below parallel spins and wasn't followed up.", "Its Fermi level lies about 0.1 eV below a gap of about 4.0 eV, with 2 holes between them for every 38 atoms."]}, "run_times": {"relaxation_and_ground_state": ["The learned potential PET-MAD, first guess at the structure, which DFT may not use (38 atoms): 24 s on 4 vCPUs (AMD EPYC).", "r²SCAN single point, 3 runs (38 atoms): from 23 s (3×3×3 k-mesh, light settings) to 50 s (16 k-points, spin-polarised) on 4 vCPUs (Intel Xeon), summing to 2.0 min.", "r²SCAN single point, 11 runs: from 15 s (38 atoms, 50 k-points, spin-polarised, light settings) to 2.0 min (38 atoms, 162 k-points, spin-polarised) on 16 vCPUs, summing to 8.8 min.", "r²SCAN relaxation, 3 runs (38 atoms): from 23 s (4×4×4 k-mesh, 4 steps) to 1.8 min (4×4×4 k-mesh, spin-polarised, 12 steps) on 16 vCPUs (Intel Xeon), summing to 3.2 min.", "r²SCAN single point with band energies, 2 runs (38 atoms, 162 k-points, spin-polarised): 71 s (bands at 3 k-points) and 2.8 min (bands at 60 k-points) on 16 vCPUs (Intel Xeon).", "r²SCAN single point with density of states (38 atoms, 3×3×3 k-mesh, 6×6×6 k-mesh for the density of states, spin-polarised): 59 s on 16 vCPUs (Intel Xeon).", "r²SCAN+SOC single point with density of states (38 atoms, 3×3×3 k-mesh, 6×6×6 k-mesh for the density of states): 2.6 min on 16 vCPUs (Intel Xeon).", "Together these used 5.4 vCPU-hours."]}}